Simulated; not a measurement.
{"material": "amorphous Sb₄₂As₁₉Se₃₉", "nominal_atomic_percent": {"As": 19.0, "Sb": 42.0, "Se": 39.0}, "how_its_cells_were_made": "A learned potential (a NEP) cooled 6 melts of about 100 atoms (starting temperature 1200 K) at 0.7 K/ps, under 0.3 GPa, and another, PET-MAD, annealed them. VASP, in r²SCAN+rVV10 without spin, then relaxed each glass's atoms and volume at 0 K. The melts were cooled under a load, which was chosen to bring six trial glasses near their measured densities. So fast a quench leaves more disorder than a real glass has, and the composition may really crystallise or unmix.", "cell": "Number 2 of 6. One cell's values scatter about the glass's.", "atoms_in_the_cell": {"As": 19, "Sb": 43, "Se": 40}, "structure": {"method": "A learned potential's quench, last relaxed in r²SCAN+rVV10 by our DFT code.", "cubic_cell_side_angstrom": 14.441, "positions_angstrom": {"As": [[9.16, 14.13, 3.67], [3.14, 9.68, 11.98], [6.76, 10.93, 7.31], [4.08, 14.01, 2.74], [0.71, 6.82, 7.4], [6.88, 9.14, 13.06], [5.02, 10.27, 10.4], [10.87, 1.41, 4.46], [6.63, 11.71, 4.94], [5.67, 8.75, 6.92], [0.76, 13.5, 13.13], [1.22, 12.14, 0.73], [2.94, 4.79, 9.21], [5.96, 11.63, 1.77], [3.46, 7.14, 9.5], [12.51, 2.47, 2.99], [5.92, 1.06, 2.06], [9.19, 8.55, 8.25], [12.24, 14.25, 5.73]], "Sb": [[4.99, 9.96, 3.77], [14.1, 0.72, 1.58], [3.98, 4.54, 6.77], [13.6, 4.62, 7.77], [10.22, 6.25, 9.17], [4.6, 12.17, 8.46], [7.94, 7.49, 6.13], [14.06, 4.39, 4.24], [3.36, 5.52, 1.93], [2.8, 0.76, 13.59], [14.11, 13.77, 9.51], [11.38, 8.68, 4.74], [6.29, 2.47, 8.68], [9.81, 2.46, 7.11], [5.02, 13.77, 5.27], [2.26, 9.67, 0.42], [14.15, 6.15, 14.26], [0.37, 11.47, 6.77], [5.67, 6.34, 13.21], [11.01, 4.27, 1.55], [0.84, 9.98, 10.49], [6.49, 11.65, 12.26], [7.11, 1.23, 4.63], [7.8, 6.4, 2.57], [2.55, 1.52, 3.9], [4.71, 3.65, 10.79], [7.42, 9.45, 1.2], [8.76, 0.02, 10.23], [10.82, 8.55, 14.29], [13.17, 11.18, 1.01], [7.86, 14.01, 1.12], [8.97, 2.98, 13.23], [10.11, 12.53, 5.74], [6.05, 7.88, 9.44], [11.48, 2.76, 11.64], [12.21, 7.84, 10.64], [9.19, 8.7, 11.86], [1.17, 3.08, 12.88], [3.22, 1.15, 10.68], [1.23, 8.99, 3.23], [6.8, 3.83, 1.61], [10.44, 12.93, 13.36], [3.08, 7.01, 12.09]], "Se": [[2.67, 10.98, 4.22], [12.93, 11.57, 8.58], [0.77, 2.24, 10.44], [6.51, 4.84, 7.46], [12.02, 13.47, 1.56], [8.81, 6.14, 11.39], [4.53, 11.72, 14.3], [9.1, 6.54, 0.35], [2.66, 7.02, 4.06], [1.65, 12.63, 11.03], [1.28, 13.89, 7.53], [13.19, 2.72, 13.87], [12.04, 1.2, 7.69], [8.82, 9.4, 4.61], [9.32, 2.91, 9.68], [0.57, 14.27, 3.9], [11.36, 0.15, 11.39], [4.16, 1.99, 7.16], [12.7, 6.35, 2.0], [5.9, 13.94, 9.9], [11.43, 8.64, 7.36], [0.77, 3.17, 6.28], [14.42, 8.68, 13.77], [14.2, 8.37, 5.92], [9.2, 11.89, 11.2], [11.96, 5.0, 5.82], [9.48, 4.61, 3.64], [9.74, 1.52, 0.8], [0.2, 7.24, 9.8], [1.52, 3.08, 2.08], [9.68, 10.69, 0.96], [4.9, 3.96, 14.25], [8.43, 0.23, 7.03], [12.16, 5.98, 12.53], [12.03, 11.15, 4.37], [5.06, 4.33, 3.55], [4.93, 7.52, 1.01], [12.4, 11.27, 12.91], [7.48, 1.1, 12.3], [2.11, 10.11, 8.24]]}}, "density": {"method": "The volume that VASP's r²SCAN+rVV10 gave after the learned potential's quench.", "known_error": "It was about 4% under the measured density in 32 chalcogenide glasses and films.", "g_per_cm3": 5.41}, "thermal_conductivity": {"method": "Calculated by the harmonic theory of Allen and Feldman, in r²SCAN+rVV10 without spin, by our plane-wave PAW DFT code. That relaxed the cell's atoms again at its volume, to 0.003 eV/Å, and found its force constants by perturbation theory, at 300 eV and Γ. They were interpolated to 4×4×4 wavevectors, with the long-ranged forces of the Born charges. A mode's diffusivity sums its couplings to the others by the heat flux, and we gave that sum's delta function a Gaussian's standard deviation of 0.34 meV, which is four spacings of the lower half of the modes. The modes have Bose–Einstein statistics, and the structure is frozen at every temperature. Anharmonicity, the long free paths of sound waves, any electrons' heat and a film's interfaces are left out.", "known_error": "It usually reads low, and it failed its check on changes. For about 35 chalcogenide glasses and films at room temperature, it gave a median of about 0.75 of the measured value, and 0.6 to 1.15 for eight in ten. Most bulk selenides read about 0.7, as did Ge₂Sb₂Te₅, the best-measured film, while one laboratory's films and two Te-rich glasses mostly read high. It followed the changes among bulk Ge–Ga–Se glasses, but among like tellurides it did worse than assuming none. Other temperatures are unchecked, and many such glasses soften or crystallise below 600 K.", "cautions": ["Some of these results are doubtful; see the notes after them."], "at_300_k_w_per_m_k": 0.173, "along_x_y_and_z_at_300_k_w_per_m_k": [0.178, 0.179, 0.161], "by_temperature_w_per_m_k": {"100 K": 0.157, "150 K": 0.166, "200 K": 0.17, "250 K": 0.172, "300 K": 0.173, "400 K": 0.174, "500 K": 0.174, "600 K": 0.175}, "notes_on_the_results": {"cautions": ["In this cell, some interpolated modes away from Γ are imaginary, and are left out."]}}, "dielectric_response": {"method": "Perturbation theory in r²SCAN+rVV10 by our DFT code, on one shifted k-point, with the ions' part from the harmonic modes at Γ. One soft mode can dominate that part in a cell.", "known_error": "These weren't checked against measurements, and defect levels in a quenched cell's gap can inflate them. In 99 chalcogenide cells the electronic constant was a median 6% above that of a method in VASP, and the static one 9%. In this cell, the program warned that the k-points may be too few for this response.", "electronic_dielectric_constant": 15.2, "static_dielectric_constant": 33.6, "mean_born_charges_e": {"As": -0.3, "Sb": 2.39, "Se": -2.43}}, "run_times": ["r²SCAN+rVV10 relaxation, perturbation theory with a field and Allen–Feldman sums in our DFT code (102 atoms): 1,148 s on 16 vCPUs (AMD EPYC)."]}